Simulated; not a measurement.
{"formula": "Si3N4", "space_group": "Fd-3m", "property": "point defect", "of": {"defect": "C on N's site"}, "method": {"name": "r²SCAN supercell at one k-point, searched from several starting structures in PBEsol, corrected for its size, and set against HSE06's band edges", "program": "VASP 6.6.1, with our DFT code for the band edges and the permittivity, and pydefect 0.10.1 for the correction", "known_error": "Twenty-four acceptors' levels were 0.26 eV from measured ones on average, and mostly too deep; formation energies were 0.5 eV off for Schottky and Frenkel pairs, nearly all in halides, and a like calculation of neutral oxygen vacancies was 0.8 eV off."}, "notes": ["N₂ is taken as no richer than at 1000 K and 1 bar, and all else is at 0 K.", "Each charge's spin was chosen at a k-point that splits degenerate levels, and in PBEsol unless another came close there, so a higher one may be the true one. Only the nearest neighbours are listed, so longer bonds may be left out. HSE06 often makes so wide a gap too narrow, by a few tenths of an eV or, in the widest, by over 2 eV, so levels may lie further from one edge or both than is given, and one just inside the true gap may be missed. The edges' error also passes into the formation energies of charged states, and of those with a shallow or localised carrier.", "The remaining notes are on the crystal's structure and ground state.", "The gap in r²SCAN is typically 20 to 30% too narrow, by our tests."], "caution": "Some of these results are doubtful; see the notes after them.", "structure": {"origin_choice": 2, "cell": {"a": 7.73}, "sites": [["Si", "8a", 0.125, 0.125, 0.125], ["Si", "16d", 0.5, 0.5, 0.5], ["N", "32e", 0.2574, 0.2574, 0.2574]], "relaxed_in": "r²SCAN", "starting_structure": "a calculated one from the Open Quantum Materials Database"}, "values": {"host_band_gap_eV": 4.75, "stable_charges": null, "transition_levels": [{"charges": "+3/+1", "above_valence_band_eV": null, "below_conduction_band_eV": null}, {"charges": "+1/0", "above_valence_band_eV": null, "below_conduction_band_eV": null}, {"charges": "0/-1", "above_valence_band_eV": 1.85, "below_conduction_band_eV": 2.9}], "formation_energy_with_fermi_level_at_valence_band_top_eV": {"+3": 0.15, "+1": null, "0": 2.93, "-1": 4.78}, "formation_energy_with_fermi_level_in_mid_gap_eV": 2.41, "growth_for_these_energies": {"favours_the_defect": "most", "chemical_potentials_from_elements_at_0_K_eV": {"C": 0.0, "N": -1.51}, "in_equilibrium_with": ["elemental C", "solid SiC from the Materials Project"]}, "unpaired_electrons": {"+3": 0, "+1": 2, "0": 1, "-1": 0}, "capture_of_a_carrier": {"charge_before": 0, "captures": "electron", "zero_phonon_line_eV": 2.9, "relaxation_energy_eV": 0.91, "mean_phonon_energy_meV": 93, "huang_rhys_factor": 9.9, "classical_barrier_to_nonradiative_capture_eV": 1.08, "emission_peak_if_radiative_eV": 1.98, "emission_width_at_300_K_eV": 0.7}}, "ground_state": {"method": "r²SCAN", "program": "our DFT code", "energy_above_hull_meV_per_atom": 161, "magnetic_order": "none"}, "notes_on_the_results": {"notes": ["Charges from +3 to −1 were calculated, in a supercell of 84 atoms whose images lie 9.5 Å apart. There, at one mean-value k-point, away from Γ, VASP relaxed 16 defect structures with PBEsol, and then, with r²SCAN, the best at each charge that the defect held. A relaxation stops, often at its first step in the second functional, once it is predicted to gain under 4 meV more in the first or 8 meV in the second, and that gain is counted. One that runs out of steps may have up to 50 meV left. The size correction (after Kumagai and Oba) uses a static permittivity of 12.0.", "Aligned by the mean electrostatic potential, HSE06's valence-band top lies 0.69 eV below r²SCAN's, and its conduction-band bottom 0.05 eV above r²SCAN's, whose gap is 4.02 eV with the supercell's settings. Unless it is said below, a deep level stays put while those edges move, so its depth changes by that edge's shift.", "At a charge of −1, it has 4 Si at 1.77 to 1.85 Å, where N had 4 Si at 1.77 to 1.88 Å. At a charge of 0, with one unpaired electron and 46% of the atoms' spin on one C, it has 4 Si at 1.80 to 1.96 Å, where N had 4 Si at 1.77 to 1.88 Å. At a charge of +1, with two unpaired electrons and 47% of the atoms' spin on one C, it has 4 Si at 1.82 to 2.02 Å, where N had 4 Si at 1.77 to 1.88 Å. At a charge of +3, it has 2 N at 1.61 Å and 2 Si at 1.87 to 2.05 Å, where N had 4 Si at 1.77 to 1.88 Å (of which 2 Si are now 2.09 to 3.08 Å away), and lies 1.0 Å off the site.", "At a charge of 0 the defect can capture an electron from the conduction-band bottom, which frees 2.90 eV. The atoms then move, by 0.9 amu^½ Å in mass-weighted distance, and give 0.91 eV to phonons, so the emission peaks at 1.98 eV. Of that relaxation, 0.27 eV is the correction for the cell's size, mostly for the ions' polarisation beyond it. The motion and its forces are only those within the cell. By the forces that set off that motion, the phonons' mean energy is 93 meV, and so the Huang–Rhys factor is 9.9. That makes the band 0.69 eV wide at half its height in the cold, and 0.70 eV at 300 K. The two states' parabolas cross 1.1 eV up, which is the classical barrier to capture without light. Any error in HSE06's gap passes into these energies. Stiff modes rule the phonons' mean energy, so the Huang–Rhys factor is a lower bound. In our tests in GaN, this method's emission peaks were 0.15 to 0.9 eV too low.", "This method gives each carrier all of its band edge's move from r²SCAN to HSE06, or none of it, though a carrier may really take a part. Carriers that several atoms near the defect share are given none, which may leave the calculated state too low at a charge of +2, +1 and 0. So the energy at a charge of +2 or +1 turns on that, and isn't settled. That leaves the list of stable charges and the levels (+3/+1) and (+1/0) unsettled.", "These numbers aren't settled, and are only for information. The charges that came out stable are +3, +1, 0 and −1. With the Fermi level at the valence-band top, the formation energy came out at 1.34 eV at a charge of +2 and 1.66 eV at +1. Counted from the valence-band top, the runs put the level (+3/+1) at 0.75 eV and the level (+1/0) at 1.27 eV.", "The remaining notes are on the crystal's structure and ground state.", "The crystal lies 161 meV per atom above another structure of this formula, a measured one (COD 2102550) in space group P6_3/m."]}, "run_times": {"this_property": ["Our DFT code, r²SCAN single point (14 atoms, 5×5×5 k-mesh): 6 s on 4 vCPUs (AMD EPYC).", "Our DFT code, HSE06 single point with band energies (14 atoms, 4×4×4 k-mesh, bands at 1 k-point): 15 s on 16 vCPUs (AMD EPYC).", "Our DFT code, r²SCAN single point with band energies (14 atoms, 6×6×6 k-mesh, bands at 4 k-points): 5 s on 4 vCPUs (AMD EPYC).", "Our DFT code, r²SCAN DFPT Γ-point phonons, permittivity and Born charges with their ground state (14 atoms, 5×5×5 k-mesh, further k-points of its own for the field's response): 12 s on 16 vCPUs (AMD EPYC).", "pydefect, finite-size charge corrections, 28 runs: 2 to 3 s each on 4 vCPUs (AMD EPYC), summing to 61 s.", "Its runs, timed or not, include those on the perfect crystal, and any on an element, but not those behind its hull of competing phases."]}}